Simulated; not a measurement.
{"formula": "Mg3BiSb", "space_group": "P-1", "property": "refractive index and optical absorption", "method": {"name": "r²SCAN+rVV10 by independent particles, moved to HSE06's gap, without excitons, local fields, phonons or spin–orbit coupling", "program": "dft", "known_error": "In our tests on 54 crystals with direct gaps over 1.2 eV, it missed the refractive index measured below the gap by 3% on average, while Abbe numbers were about a quarter too high, and absorption near the edge was often only half the measured."}, "notes": ["If p, d or f levels of Bi and Sb form a band edge, spin–orbit coupling mixes them, which can brighten a weak or forbidden transition, though not one that parity forbids, and can shrink the spread between polarisations.", "The onsets share the error of HSE06's gap. In our tests on 56 compounds of Tl, Pb or Bi, HSE06 without spin–orbit coupling missed the measured gap by 0.5 eV on average, and was usually too wide.", "Coordinates of k are in the reciprocal axes of the conventional cell.", "The remaining notes are on the crystal's structure and ground state.", "The ground state's two gaps alone don't show whether spin–orbit coupling has inverted the bands.", "Without spin–orbit coupling, the gap in r²SCAN+rVV10 of a compound of Pb, Bi or Po can be far wider than the real one, as it is in PbTe and Bi₂Te₃.", "With spin–orbit coupling a gap in r²SCAN+rVV10 is usually too narrow, unless the bands are inverted, so it needn't be nearer the real one than the gap without."], "caution": "Some of these results are doubtful; see the notes after them.", "structure": {"cell": {"a": 4.665, "b": 8.217, "c": 8.301, "alpha": 98.52, "beta": 90, "gamma": 106.22}, "sites": [["Mg", "2i", 0.0633, 0.1175, 0.2058], ["Mg", "2i", 0.1855, 0.3672, 0.5774], ["Mg", "2i", 0.3106, 0.6279, 0.9344], ["Bi", "2i", 0.1276, 0.2456, 0.8872], ["Sb", "2i", 0.3662, 0.7381, 0.6186]], "relaxed_in": "r²SCAN+rVV10", "starting_structure": "a calculated one from the Alexandria database"}, "values": {"refractive_index_at_long_wavelengths": 3.08, "electronic_permittivity": 9.48, "refractive_index_at_589_nm": 3.75, "refractive_index_at_589_nm_by_polarisation": {"along a": 3.64, "at 36° from c": 3.72, "at 31° from b": 3.88}, "birefringence_at_long_wavelengths": 0.069, "birefringence_at_589_nm": 0.238, "abbe_number": null, "onset_of_direct_absorption_at_1_per_μm_eV": 1.72, "onset_above_band_gap_eV": 0.48, "onset_of_direct_absorption_at_10_per_μm_eV": 2.48, "direct_absorption_at_589_nm_per_μm": 3.5, "efficiency_of_an_ideal_solar_cell_0.5_μm_thick_by_direct_absorption_percent": 20.8}, "ground_state": {"method": "r²SCAN+rVV10", "program": "dft", "energy_above_hull_meV_per_atom": 20, "magnetic_order": "none"}, "notes_on_the_results": {"notes": ["Every transition is moved up by 0.20 eV, which makes the least direct gap 1.31 eV, as in HSE06. The band gap in HSE06 is 1.24 eV, and without phonons nothing is absorbed between the two.", "The transition across r²SCAN+rVV10's least direct gap, at the zone-boundary point k = (0, 0.5, 0), is forbidden or nearly so: its Kane energy 2|p|²/m is under 0.01 eV. The first transition at that point whose mean Kane energy is 1 eV or more lies 0.81 eV higher.", "Direct absorption that is under 1 per μm, but can still matter in a thick piece, begins at the least direct gap of 1.31 eV.", "Some polarisation reaches 1 per μm at 1.50 eV, and at 1.78 eV all of them do, a spread of 0.27 eV. The first polarisation lies along a and the last at 34° from c, 90° apart.", "Up to 8 eV, the mean ε₂, smoothed by 0.1 eV, has a peak of 25 at 3.7 eV.", "Light of 589 nm lies above the direct gap, so the index there is the real part of a complex one, which we haven't tested and which can change fast with the wavelength. The mean index rises by 0.8655 from 656 to 486 nm, for an Abbe number of 3.2, which doesn't count, since the crystal absorbs at or near those wavelengths.", "Sunlight (AM1.5G) offers 38.1 mA/cm² above the band gap of 1.24 eV, of which a film 500 nm thick on a mirror, with no reflection at its front, absorbs 24.3 by direct transitions. With only the radiative loss of a perfect absorber with that gap, a film's efficiency would be 20.8%.", "Spin–orbit coupling, which is left out, narrows the least direct gap by 0.40 eV, and may move the onsets by as much. The absorption at 589 nm could then be much stronger. A solar cell's efficiency could be far from this one.", "The remaining notes are on the crystal's structure and ground state.", "Another structure of this formula, one from the Materials Project in space group P3m1, lies 14 meV per atom below the crystal."]}, "run_times": {"this_property": ["HSE06 single point with band energies (10 atoms, 72 k-points, bands at 2 k-points): 20 s on 32 vCPUs (AMD EPYC).", "r²SCAN+rVV10 single point with independent-particle optics (10 atoms, 60 k-points, 30-point k-mesh for the optics, 114 bands, k·p interpolation between the k-points): 1.9 min on 4 vCPUs (AMD EPYC).", "r²SCAN+rVV10 single point with independent-particle optics (10 atoms, 60 k-points, 1 k-point for the optics, 17 empty bands): 38 s on 4 vCPUs (AMD EPYC).", "Together these used 21 vCPU-minutes."]}}